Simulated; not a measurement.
{"material": "amorphous Si₄O₅N₂", "defect": "W in place of Si", "method": "These results are calculated by density functional theory, in the hybrid HSE06 unless a key names another functional. The film is modelled by 6 periodic cells, with no surface, which were chosen from 32 for a low energy, a wide gap and few dangling bonds. First learned NEP potentials quenched them from the melt at about 4 K/ps and a chosen density, with springs against gas molecules, and the learned PET-MAD-S 1.6 annealed those. r²SCAN then aged each by keeping whichever of over 100 local disturbances lowered it, and r²SCAN+rVV10 relaxed it to zero stress. Plain r²SCAN then relaxed its atoms once more. Each site is a random Si atom of a cell. The film only relaxes about the defect, and isn't melted or annealed with it, so an impurity that was there during growth may be bonded otherwise. Our plane-wave PAW DFT code relaxed each charge at fixed volume and spin, first in r²SCAN (500 eV) from distorted starts and from the neighbouring charges' structures, and then in HSE06 (450 eV) from the best of those, at the k-point (¼, ¼, ¼), with Γ too for the band edges. Spin–orbit coupling and zero-point motion are left out. Charged cells have Kumagai and Oba's correction, and vertical levels that of Gake et al., both in our own code, with the film's dielectric constants from perturbation theory in r²SCAN, at Γ in one to three of its cells.", "known_error": "In our tests, mostly on vacancies, H and main-group guests in oxides and nitrides, a site's thermodynamic level in HSE06 moved by 0.05 eV in VASP at the same structures (root mean square), by 0.2 in a cell four times as large, and by 0.2 with 60% more starts, which moved a mean of six sites by 0.1. Most hardly moved, and a few by 1 eV or more. Those starts moved HSE06's vertical levels by 0.4 eV, and formation energies in both HSE06 and r²SCAN by 0.2, apart from two sites in Si₃N₄. Where we compared them, HSE06's gaps of such cells lay from about 1.5 eV under measured ones (SiO₂ and AlN) to about 1 over (Nb₂O₅), so whether a level near an edge is in a real film's gap isn't settled.", "check_against_measurements": "We found no measured level of an identified defect in an amorphous nitride. In HSE06, eleven vertical levels in amorphous oxides were 0.9 eV from measured absorption, photoemission and detrapping energies (root mean square), which misses our bar of 0.6, though an absorption also has the attraction that these leave out. The error in a change was 1.2 eV, against 2.1 for predicting none. HSE06's thermodynamic levels in two silicate glasses failed against redox potentials in melts: under 80% of pairs were in order, and changes were worse than predicting none. A melt compensates each charge and these cells don't, and the errors follow the defect's charge, by about 1 eV for each unit.", "warnings": ["Some of these results are doubtful; see the notes after them."], "definitions": "A level is the Fermi level at which two relaxed charges are equal in energy, whatever barrier lies between them. A vertical level keeps the atoms of its first charge, and has no attraction between electron and hole. Each method's edges are its own highest filled and lowest empty levels of the same cell with nothing added. They can be tail states, and they and the film's own traps can lie on the miscoordinated atoms that a fast quench leaves. U is the level at which a charge gains an electron less that at which it loses one. It is given only at sites where every carrier is on or beside the defect, and the spin on the W changes in both steps with no bond between anions made or broken, so its mean needn't be the difference of the mean levels. A carrier counts as spread if under about half of it lies in a sphere of 15 atoms' volume. So small a cell can't hold a shallow, hydrogen-like state. A state with no unpaired electron is spin-restricted. Each method has its own state of each charge, which is the lowest that it found, except that one with a spread carrier has to be 0.7 eV lower to count, and one with a carrier trapped elsewhere 0.5 eV. Charges that weren't tried can be lower, as the film itself can trap further carriers. A bond is any contact within 0.45 Å of the covalent radii's sum that no third atom bridges at over 80°. Formation energies have the Fermi level at the method's own valence edge, and exchange atoms with bcc W and Si. They leave out what the glass itself gained, where undoing the defect shows a gain. If the W held all the change, its formal valence would be the charge plus 4. An atom's spin or share is that in its Voronoi cell.", "charges_tried": ["+2", "+1", "0", "−1"], "site": "4 of 6", "place_angstrom": [3.39, 5.48, 9.53], "bonds_of_the_Si_that_was_there_in_r2scan": "O at 1.62, O at 1.63, N at 1.75, N at 1.77 Å", "the_host_cells_atoms_by_number_of_bonds_in_r2scan": {"N": {"3": 20}, "O": {"2": 50}, "Si": {"4": 40}}, "structure_before_relaxing_made_from_the_r2scan_host": {"lattice_angstrom": [[11.634, 0.081, 0.13], [0.072, 10.887, 0.218], [0.131, 0.229, 11.407]], "positions_angstrom": {"N1": [5.5, 7.4, 11.11], "N2": [5.78, 10.94, 4.86], "N3": [0.69, 7.97, 0.64], "N4": [2.12, 9.98, 9.23], "N5": [9.8, 7.62, 12.07], "N6": [10.91, 5.09, 2.33], "N7": [3.94, 0.5, 9.6], "N8": [4.57, 8.75, 9.26], "N9": [9.28, 4.69, 0.34], "N10": [4.95, 4.87, 10.03], "N11": [6.13, 4.45, 7.3], "N12": [11.59, 7.49, 3.46], "N13": [0.51, 0.34, 4.69], "N14": [11.84, 6.14, 11.01], "N15": [1.89, 5.86, 1.93], "N16": [-0.2, 3.01, 0.3], "N17": [7.74, 4.02, 9.64], "N18": [2.92, 6.78, 10.64], "N19": [6.68, 0.52, 10.71], "N20": [10.61, 3.16, 5.19], "O21": [3.92, 6.02, 3.93], "O22": [7.98, 4.08, 4.97], "O23": [8.92, 4.46, 7.3], "O24": [6.73, 4.95, 0.52], "O25": [9.63, 2.28, 8.35], "O26": [8.79, 9.92, 0.2], "O27": [10.57, 6.12, 5.68], "O28": [1.85, 9.17, 4.85], "O29": [2.54, 2.8, 7.56], "O30": [9.46, 2.97, 2.76], "O31": [3.2, 11.35, 3.69], "O32": [6.92, 0.56, 2.13], "O33": [2.06, 4.56, 9.42], "O34": [8.93, 7.74, 4.4], "O35": [6.54, 7.03, 8.44], "O36": [5.43, 2.13, 3.46], "O37": [8.08, 1.61, 4.38], "O38": [3.67, 5.8, 7.96], "O39": [4.35, 5.2, 1.32], "O40": [0.36, 2.37, 2.86], "O41": [11.3, 8.68, 9.73], "O42": [5.16, 6.63, 6.15], "O43": [5.59, 2.44, 9.02], "O44": [0.9, 9.08, 7.18], "O45": [1.57, 0.88, 11.17], "O46": [10.46, 4.46, 9.43], "O47": [3.73, 4.32, 5.83], "O48": [0.88, 5.04, 4.41], "O49": [5.04, 1.81, 0.3], "O50": [1.63, 2.74, 5.1], "O51": [3.3, 9.46, 11.58], "O52": [7.85, 8.63, 2.26], "O53": [4.09, 7.69, 2.33], "O54": [0.49, 4.34, 7.08], "O55": [3.92, 1.74, 5.64], "O56": [10.64, 1.11, 10.55], "O57": [4.25, 10.2, 7.05], "O58": [8.82, 10.91, 9.17], "O59": [4.41, 8.71, 4.84], "O60": [7.68, 6.39, 6.2], "O61": [1.29, 9.88, 2.48], "O62": [11.31, 11.01, 8.44], "O63": [7.36, 8.97, 9.81], "O64": [6.49, 8.84, 6.5], "O65": [10.79, 8.93, 5.56], "O66": [0.68, 2.49, 9.22], "O67": [7.64, 2.49, 0.63], "O68": [10.43, 9.51, 2.14], "O69": [8.31, 6.04, 2.57], "O70": [6.32, 7.25, 3.83], "Si71": [7.95, 4.17, 11.35], "Si72": [6.58, 1.28, 0.72], "Si73": [6.5, 7.27, 6.83], "Si74": [11.42, 4.7, 5.72], "Si75": [4.72, 7.48, 3.86], "Si76": [5.26, 1.36, 10.18], "Si77": [3.51, 6.12, 2.35], "Si78": [9.15, 8.89, 1.35], "Si79": [1.83, 10.48, 3.87], "Si80": [2.94, 2.93, 6.01], "Si81": [4.4, 1.12, 4.25], "Si82": [6.09, 8.05, 9.62], "Si83": [3.78, 10.1, 8.61], "Si84": [0.57, 9.61, 8.66], "Si85": [5.26, 9.67, 5.84], "Si86": [7.92, 10.36, 10.37], "Si87": [3.96, 8.17, 10.79], "Si88": [9.54, 5.86, 1.53], "Si89": [7.63, 4.78, 6.4], "Si90": [11.87, 8.76, 2.27], "Si91": [5.44, 5.73, 11.47], "Si92": [0.53, 9.64, 5.71], "Si93": [7.81, 7.39, 3.3], "Si94": [6.11, 3.98, 9.0], "Si95": [10.92, 4.71, 10.96], "Si96": [0.54, 5.82, 3.02], "Si97": [-0.7, 3.27, 1.98], "Si98": [10.08, 0.9, 9.03], "Si99": [10.47, 7.53, 4.8], "Si100": [2.67, 10.72, 10.69], "Si101": [0.36, 1.9, 10.71], "Si102": [11.21, 7.77, 11.09], "Si103": [0.3, 2.05, 4.48], "Si104": [6.72, 1.08, 3.67], "Si105": [1.36, 3.61, 8.29], "Si106": [9.04, 2.97, 4.35], "Si107": [9.17, 3.78, 8.72], "Si108": [1.47, 6.44, 0.34], "Si109": [4.63, 5.24, 6.79], "W110": [3.39, 5.48, 9.53]}}, "gap_in_hse06_ev": 5.61, "gap_in_r2scan_ev": 4.63, "levels": [{"charges": "+2/+1", "above_valence_edge_in_hse06_ev": 0.68, "below_conduction_edge_in_hse06_ev": 4.92, "above_valence_edge_in_r2scan_ev": 0.13}, {"charges": "+1/0", "above_valence_edge_in_hse06_ev": 2.44, "below_conduction_edge_in_hse06_ev": 3.17, "above_valence_edge_in_r2scan_ev": 1.86}, {"charges": "0/−1", "above_valence_edge_in_hse06_ev": 4.02, "below_conduction_edge_in_hse06_ev": 1.58, "above_valence_edge_in_r2scan_ev": 3.46}], "vertical_levels": [{"from_charge": "+2", "to_charge": "+1", "above_valence_edge_in_hse06_ev": 1.91, "below_conduction_edge_in_hse06_ev": 3.7}, {"from_charge": "+1", "to_charge": "+2", "above_valence_edge_in_hse06_ev": -0.52, "below_conduction_edge_in_hse06_ev": 6.12, "notes_on_hse06": ["Here it lies within the valence band."]}, {"from_charge": "+1", "to_charge": "0", "above_valence_edge_in_hse06_ev": 3.45, "below_conduction_edge_in_hse06_ev": 2.15}, {"from_charge": "0", "to_charge": "+1", "above_valence_edge_in_hse06_ev": 1.41, "below_conduction_edge_in_hse06_ev": 4.19}, {"from_charge": "0", "to_charge": "−1", "above_valence_edge_in_hse06_ev": 5.1, "below_conduction_edge_in_hse06_ev": 0.51}, {"from_charge": "−1", "to_charge": "0", "above_valence_edge_in_hse06_ev": 2.74, "below_conduction_edge_in_hse06_ev": 2.87}], "u_by_charge_in_hse06_ev": {"+1": 1.75, "0": 1.59}, "states_in_hse06": [{"charge": "+2", "unpaired_electrons": 0, "lowest_of_the_charges_tried_at_fermi_levels": "below 0.68 eV", "formation_energy_in_r2scan_ev": 2.61, "correction_included_in_hse06_ev": 1.71, "bonds_of_the_added_W": "O at 1.77, O at 1.78, N at 1.84, N at 1.88 Å", "unpaired_electrons_tried_in_either_method": [0, 2], "starts": {"HSE06": 1, "r²SCAN": 13}, "largest_force_ev_per_angstrom": 0.012, "relaxed_positions_of_atoms_that_moved_over_0.15_angstrom": {"N18": [2.92, 6.9, 10.77], "O38": [3.76, 5.91, 7.81], "O42": [5.28, 6.58, 6.06], "Si87": [4.04, 8.3, 10.92], "Si94": [6.24, 3.91, 8.93], "Si105": [1.22, 3.49, 8.19], "Si108": [1.4, 6.49, 0.47], "Si109": [4.77, 5.18, 6.63]}}, {"charge": "+1", "unpaired_electrons": 1, "carriers": "on or beside the defect", "lowest_of_the_charges_tried_at_fermi_levels": "above 0.68 eV and below 2.44 eV", "formation_energy_in_r2scan_ev": 2.73, "correction_included_in_hse06_ev": 0.5, "bonds_of_the_added_W": "O at 1.80, O at 1.83, N at 1.91, N at 1.92 Å", "atoms_with_most_spin": [{"atom": "W110", "spin": 0.74}], "unpaired_electrons_tried_in_either_method": [1], "starts": {"HSE06": 2, "r²SCAN": 9}, "largest_force_ev_per_angstrom": 0.013, "relaxed_positions_of_atoms_that_moved_over_0.15_angstrom": {"N10": [5.11, 4.92, 10.0], "N11": [6.26, 4.39, 7.26], "N18": [2.94, 6.88, 10.82], "O29": [2.49, 2.94, 7.51], "O33": [1.73, 4.78, 9.17], "O38": [3.77, 5.57, 7.78], "O42": [5.26, 6.52, 6.08], "O47": [3.91, 4.12, 5.68], "O54": [0.3, 4.27, 7.0], "O55": [3.78, 1.57, 5.68], "Si87": [4.03, 8.28, 10.91], "Si105": [1.18, 3.59, 8.18], "Si109": [4.8, 5.07, 6.61]}}, {"charge": "0", "unpaired_electrons": 2, "carriers": "on or beside the defect", "lowest_of_the_charges_tried_at_fermi_levels": "above 2.44 eV and below 4.02 eV", "formation_energy_in_r2scan_ev": 4.59, "bonds_of_the_added_W": "O at 1.88, O at 1.89, N at 1.97, N at 1.97 Å", "atoms_with_most_spin": [{"atom": "W110", "spin": 1.46}, {"atom": "O38", "spin": 0.12, "from_the_added_atom_angstrom": 1.9, "bonds": "Si at 1.60, W at 1.88 Å"}, {"atom": "O33", "spin": 0.11, "from_the_added_atom_angstrom": 1.9, "bonds": "Si at 1.61, W at 1.89 Å"}], "other_minima": [{"uncorrected_energy_over_this_in_hse06_ev": 0.04, "unpaired_electrons": 0}, {"uncorrected_energy_over_this_in_hse06_ev": 0.37, "unpaired_electrons": 0}], "unpaired_electrons_tried_in_either_method": [0, 2], "starts": {"HSE06": 5, "r²SCAN": 15}, "largest_force_ev_per_angstrom": 0.018, "relaxed_positions_of_atoms_that_moved_over_0.15_angstrom": {"N10": [5.18, 4.86, 10.01], "N11": [6.28, 4.36, 7.25], "N18": [2.89, 7.01, 10.84], "O33": [1.71, 4.63, 9.3], "O38": [3.69, 5.34, 7.82], "O47": [3.96, 4.07, 5.66], "O51": [3.39, 9.63, 11.66], "O54": [0.34, 4.27, 7.0], "O55": [3.77, 1.53, 5.66], "Si87": [4.04, 8.3, 10.93], "Si105": [1.21, 3.57, 8.19], "Si108": [1.42, 6.58, 0.45], "Si109": [4.76, 5.02, 6.67]}}, {"charge": "−1", "unpaired_electrons": 3, "carriers": "on or beside the defect", "lowest_of_the_charges_tried_at_fermi_levels": "above 4.02 eV", "formation_energy_in_r2scan_ev": 8.05, "correction_included_in_hse06_ev": 0.18, "bonds_of_the_added_W": "O at 1.94, N at 1.98, O at 2.05, N at 2.07 Å", "atoms_with_most_spin": [{"atom": "W110", "spin": 2.36}, {"atom": "O33", "spin": 0.14, "from_the_added_atom_angstrom": 1.9, "bonds": "Si at 1.58, W at 1.94 Å"}, {"atom": "N18", "spin": 0.11, "from_the_added_atom_angstrom": 2.1, "bonds": "Si at 1.66, Si at 1.69, W at 2.07 Å"}], "other_minima": [{"uncorrected_energy_over_this_in_hse06_ev": 0.12, "unpaired_electrons": 1}, {"uncorrected_energy_over_this_in_hse06_ev": 0.32, "unpaired_electrons": 1}], "unpaired_electrons_tried_in_either_method": [1, 3], "starts": {"HSE06": 5, "r²SCAN": 15}, "largest_force_ev_per_angstrom": 0.02, "relaxed_positions_of_atoms_that_moved_over_0.15_angstrom": {"N1": [5.59, 7.47, 11.21], "N10": [5.25, 4.87, 10.18], "N11": [6.45, 4.17, 7.11], "N18": [2.94, 7.01, 10.9], "N20": [10.59, 3.09, 5.03], "O22": [8.13, 4.13, 4.82], "O23": [9.13, 4.49, 7.2], "O24": [6.89, 5.05, 0.63], "O27": [10.42, 6.09, 5.54], "O29": [2.3, 2.75, 7.33], "O30": [9.44, 2.91, 2.63], "O31": [3.21, 11.2, 3.64], "O33": [1.78, 4.94, 8.85], "O38": [4.3, 4.33, 8.12], "O40": [0.3, 2.27, 2.73], "O42": [5.03, 6.34, 6.44], "O43": [5.79, 2.38, 9.04], "O47": [3.89, 4.05, 5.6], "O50": [1.68, 2.72, 4.81], "O51": [3.4, 9.65, 11.67], "O54": [0.25, 4.24, 6.91], "O55": [3.77, 1.49, 5.64], "O59": [4.37, 8.6, 4.93], "O64": [6.41, 8.66, 6.56], "Si73": [6.41, 7.08, 6.93], "Si74": [11.26, 4.66, 5.6], "Si80": [2.89, 2.81, 5.86], "Si81": [4.37, 0.97, 4.27], "Si87": [4.04, 8.29, 10.96], "Si89": [7.83, 4.75, 6.3], "Si91": [5.58, 5.77, 11.57], "Si105": [1.22, 3.67, 8.1], "Si109": [4.88, 4.73, 6.68]}}], "notes_on_the_results": {"warnings": ["HSE06 often shares a hole between two O in silica, as at five of our six sites of Al there, where spin resonance finds it on one."]}}